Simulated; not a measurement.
{"formula": "CsGdCdSe3", "space_group": "Cmcm", "property": "the gap in a hybrid made for molecules, with unscreened exchange at long range", "method": {"name": "a long-range corrected hybrid, starting from the crystal as relaxed in r²SCAN+rVV10", "program": "dft", "settings": {"hybrid": "CAM-B3LYP"}, "run_in": "CAM-B3LYP", "as_run": ["The DFT code calculated the crystal as relaxed in r²SCAN+rVV10, with no atom moved and in its magnetic order, in CAM-B3LYP, which has 19% exact exchange at short range and 65% at long range, with parameters fitted to molecules."], "in_general": "CAM-B3LYP (Yanai et al., 2004) and LC-ωPBE (Vydrov and Scuseria, 2006) lack a crystal's screening. Spin–orbit coupling and zero-point motion are left out. Allowing for those, in our tests CAM-B3LYP's gaps were 1 to 3 eV too wide in semiconductors and main-group oxides, and LC-ωPBE's 4 to 5, reaching 5 and 7 with partly filled d shells. CAM-B3LYP was within about 1 eV in alkali halides and alkaline-earth fluorides. The DFT code gives the levels and the moments. Our own scripts find the band edges, taking levels between the k-mesh's points from a like hybrid of shorter range."}, "notes": ["The DFT code calculated the crystal as relaxed in r²SCAN+rVV10, with no atom moved and in its magnetic order, in CAM-B3LYP, which has 19% exact exchange at short range and 65% at long range, with parameters fitted to molecules."], "values": {"band_gap_by_CAM-B3LYP_in_eV": 5.7}, "structure": {"cell": {"a": 4.281, "b": 15.797, "c": 11.156}, "sites": [["Cs", "4c", 0, 0.2571, 0.25], ["Gd", "4a", 0, 0, 0], ["Cd", "4c", 0, 0.5423, 0.25], ["Se", "4c", 0, 0.9403, 0.25], ["Se", "8f", 0, 0.3782, 0.5463]], "relaxed_in": "r²SCAN+rVV10", "starting_structure": "a measured one from the Crystallography Open Database"}, "notes_on_the_results": {"notes": ["Band gap (CAM-B3LYP): 5.70 eV, direct. That is in the zone of the magnetic cell, which is twice as large as the crystal's primitive cell and folds its bands. r²SCAN+rVV10's own gap is 2.55 eV, and its least direct gap is 2.57 eV.", "Moments in CAM-B3LYP: Gd 7.00 (6.99 before) μB, with a net moment of 0.00 μB per formula unit."]}, "run_times": {"this_calculation": ["CAM-B3LYP single point (24 atoms, 12 k-points, spin-polarised): 20 min on 32 vCPUs (Intel Xeon).", "The DFT code, double-range-separated hybrid single point with band energies (24 atoms, 12 k-points, bands at 6 k-points, spin-polarised): 7.6 min on 32 vCPUs (AMD EPYC).", "Together these used 15 vCPU-hours."]}}